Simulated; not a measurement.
{"formula": "Li2WO4", "space_group": "R-3", "property": "relaxed structure and ground state", "method": {"name": "r²SCAN", "program": "ABINIT 10.8.3", "in_general": "The crystal is relaxed with density functional theory in ABINIT, a plane-wave PAW code, using r²SCAN, a meta-GGA functional, with spin. DFT starts from a learned potential's guess (PET-MAD or PET-OMat) where that lies near the starting structure, and from the starting structure too where the guess goes far. A few collinear magnetic orders are tried wherever a moment survives, and the relaxation keeps the starting symmetry unless such an order lowers it. All this is at 0 K, for perfectly ordered crystals, without zero-point energy, spin–orbit coupling, a Hubbard U or long-range dispersion forces. ABINIT's PAW files are the JTH set, which was made with PBE.", "caveats": ["With this program's PAW files, the formation energies of some oxides, nitrides and fluorides lay 0.04 to 0.07 eV per atom from another program's in tests."]}, "values": {"volume_Å3_per_atom": 13.58, "density_g_per_cm3": 4.57, "formation_energy_eV_per_atom": -2.404, "band_gap_eV": 5.61, "least_direct_gap_eV": 5.65, "magnetic_order": "none"}, "structure": {"cell": {"a": 14.365, "c": 9.573}, "sites": [["Li", "18f", 0.0191, 0.2112, 0.4134], ["Li", "18f", 0.0239, 0.2148, 0.0849], ["W", "18f", 0.0201, 0.2156, 0.7493], ["O", "18f", 0.0009, 0.3286, 0.7471], ["O", "18f", 0.0911, 0.2167, 0.9033], ["O", "18f", 0.088, 0.2138, 0.5943], ["O", "18f", 0.0981, 0.2077, 0.2492]], "relaxed_in": "r²SCAN", "starting_structure": "a measured one from the Crystallography Open Database", "before_relaxation": {"space_group": "R-3", "cell": {"a": 14.361, "c": 9.602}, "sites": [["Li", "18f", 0.014, 0.205, 0.409], ["Li", "18f", 0.027, 0.214, 0.089], ["W", "18f", 0.0204, 0.2157, 0.7493], ["O", "18f", 0.001, 0.3285, 0.7498], ["O", "18f", 0.0909, 0.2147, 0.9007], ["O", "18f", 0.097, 0.2205, 0.5972], ["O", "18f", 0.0995, 0.2112, 0.25]]}}, "measured": ["Measured at an unlisted temperature: a = 14.361 Å and c = 9.602 Å (Zachariasen and Plettinger, Acta Crystallographica 14, 229, 1961; COD 2310515). The relaxed volume is 0.2% smaller. In the measured cell, the relaxed fractional coordinates put every atom within 0.12 Å of its measured place."], "notes_on_the_results": {"notes": ["Relaxed Li₂WO₄: space group R-3, 42 atoms in the primitive cell, 13.58 Å³ per atom, 4.57 g/cm³", "Neighbours: Li1 and Li2 have 4 O at 1.93 to 1.99 Å [LiO₄ tetrahedron, angles 100 to 116°]. W has 4 O (3 at 1.78 and 1 at 1.79 Å) [WO₄ tetrahedron]. O1, O2, O3 and O4 have 1 W at 1.78 to 1.79 Å and 2 Li at 1.93 to 1.99 Å. The shortest Li–Li distance is 3.15 Å and Li–W 3.21 Å.", "Formation energy: −2.404 eV per atom, from bcc Li (space group Im-3m), bcc W (space group Im-3m) and O₂ molecules.", "Magnetism: no moments survive from a start with parallel spins.", "Band gap (r²SCAN): 5.61 eV, indirect, from Γ to a point near the zone-boundary point k = (1, 0, 0). The least direct gap is 5.65 eV, at a point near k = (0.02, 0.87, 0). Here k is in the reciprocal axes of the conventional cell."]}, "run_times": {"this_calculation": ["The learned potential PET-MAD, first guess at the structure, which DFT may not use (42 atoms): 15 s on 4 vCPUs (AMD EPYC).", "ABINIT, r²SCAN single point, 2 runs (42 atoms): 13 min (54 k-points) and 13 min (2×2×2 k-mesh, spin-polarised, light settings) on 16 vCPUs (AMD EPYC).", "The learned potential PET-OMat, finite-difference Hessian to precondition DFT's relaxation (42 atoms): 13 s on 4 vCPUs (Intel Xeon).", "ABINIT, r²SCAN relaxation (42 atoms, 2×2×2 k-mesh, 5 steps): 32 min on 16 vCPUs (AMD EPYC).", "ABINIT, r²SCAN single point with band energies (42 atoms, 3×3×3 k-mesh, bands at 90 k-points): 27 min on 16 vCPUs (AMD EPYC).", "Together these used 23 vCPU-hours."]}}